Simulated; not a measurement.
{"formula": "Pa2IrS6", "space_group": "P2_1/c", "property": "relaxed structure and formation energy", "method": {"name": "r²SCAN", "program": "dft", "known_error": "On compounds of Pa to Cm in our tests, with or without rVV10, it missed over 50 measured formation enthalpies by 0.07 to 0.08 eV per atom and 147 volumes by 2.2% on average. Its competing phases and elements may have used any of our builds. Put on one zero, their energies agreed within 0.13 meV per atom in nine of ten, but about one magnetic run in fifty ended in another state."}, "notes": ["The values with spin–orbit coupling rest on a further run, with no atom moved and the spins started along c. All the others leave it out. With Pa to Cm we haven't tested the coupling's effect on the formation energy against measurement, and it can differ much between functionals and between programs.", "The hull is built from a list of measured and predicted phases of these elements, in the same method. Most of those were relaxed by a learned potential and then loosely by DFT, which in a few left the potential's cell as it was.", "In our tests the cohesive energies of 22 transition metals missed by 0.4 eV per atom on average, and a compound carries its elements' errors in proportion.", "In our tests the cohesive energies of Th to Cm missed by up to 1 eV per atom.", "A label such as S1 counts that element's sites, in the structure's order.", "Our list of phases has no other structure of this formula, so none was compared.", "Few compounds of Pa have been made, so a missing competing phase is likelier than usual.", "A partly filled 5f shell has several states in r²SCAN, and a calculation can end in one that is up to 0.1 eV per atom above the lowest, with another gap and another ranking of the magnetic orders.", "The moments on protactinium are the spins alone, without the orbital moment, which opposes the spin and is usually as large or larger. The real moments on protactinium, and their order, may be quite different, or they may vanish.", "Protactinium has no stable isotope, so this crystal is radioactive.", "r²SCAN can give a metal moments that are too large, or that the real one lacks, and can choose the wrong order."], "caution": "Some of these results are doubtful; see the notes after them.", "values": {"formation_energy_eV_per_atom": -1.474, "energy_above_hull_meV_per_atom": 0, "cohesive_energy_eV_per_atom": 5.65, "band_gap_eV": 0.0, "states_at_fermi_level_per_eV_per_atom": 0.28, "unenhanced_sommerfeld_coefficient_mJ_per_K2_per_mol_of_atoms": 0.66, "density_g_per_cm3": 7.67, "volume_Å3_per_atom": 20.36, "magnetic_order": "ferromagnetic", "kind_of_order_is_decided_in_this_method": true, "net_moment_μB_per_formula_unit": 1.0, "formation_energy_with_spin_orbit_eV_per_atom": -1.483, "band_gap_with_spin_orbit_eV": 0.0, "states_at_fermi_level_with_spin_orbit_per_eV_per_atom": 0.67, "dimensions_of_bonding": 3, "is_polar": false, "nearest_neighbours_Å": {"Ir–S": 2.38, "Pa–S": 2.65}, "neighbours": {"Pa": "8 S at 2.65 to 2.99 Å [1 more S at 3.70 Å]", "Ir": "6 S (2 at 2.38, 2 at 2.40 and 2 at 2.41 Å) [IrS₆ octahedron, angles 84 to 96°]", "S1": "1 Ir at 2.40 Å and 3 Pa (1 at 2.74, 1 at 2.87 and 1 at 2.93 Å)", "S2": "1 Ir at 2.41 Å and 3 Pa (1 at 2.75, 1 at 2.82 and 1 at 2.99 Å)", "S3": "1 Ir at 2.38 Å and 2 Pa at 2.65 and 2.75 Å"}, "shortest_distances_of_other_pairs_Å": {"Pa–Ir": 3.42}, "lowest_mixture_of_other_formulas": [{"formula": "Pa2S5", "space_group": "C2/c", "share_of_atoms": 0.778, "formation_energy_eV_per_atom": -1.766, "structure_is_from": "Alexandria"}, {"formula": "Ir2S3", "space_group": "Pbcn", "share_of_atoms": 0.185, "formation_energy_eV_per_atom": -0.505, "structure_is_from": "the Materials Project"}, {"formula": "Ir", "share_of_atoms": 0.037}], "energy_above_that_mixture_meV_per_atom": -7}, "structure": {"cell": {"a": 6.048, "b": 7.015, "c": 10.413, "beta": 123.97}, "sites": [["Pa", "4e", 0.2003, 0.1251, 0.7518], ["Ir", "2a", 0, 0, 0], ["S", "4e", 0.0956, 0.1911, 0.4445], ["S", "4e", 0.279, 0.6741, 0.4437], ["S", "4e", 0.3896, 0.0325, 0.2554]], "relaxed_in": "r²SCAN", "before_relaxation": {"source": "a calculated one from the Alexandria database", "space_group": "P2_1/c", "cell": {"a": 6.037, "b": 7.019, "c": 10.334, "beta": 123.85}, "sites": [["Pa", "4e", 0.1965, 0.1274, 0.7522], ["Ir", "2a", 0, 0, 0], ["S", "4e", 0.0964, 0.1876, 0.4455], ["S", "4e", 0.2828, 0.6758, 0.4446], ["S", "4e", 0.3963, 0.0354, 0.2562]]}}, "notes_on_the_results": {"notes": ["DFT reaches this structure both by itself and after a learned potential has taken the relaxation's first steps. No distortion of lower symmetry was looked for, except any that an order of spins or orbitals brings, so the crystal may be unstable against one.", "The states at the Fermi level are averaged over about 0.1 eV. Its bands overlap so little that this average may be what gives it most of them, so they and the Sommerfeld coefficient are only rough.", "Through its 8 S, Pa shares a face with 1 Ir, edges with 4 Pa and 2 Ir, and corners with 6 Pa and 1 Ir. Through its 6 S, Ir shares faces with 2 Pa, edges with 4 Pa, and corners with 2 Pa.", "The formation energy is relative to tetragonal Pa, fcc Ir and orthorhombic S₈.", "The relaxed crystal is itself among the listed phases, one from Alexandria.", "A distortion to a lower symmetry strains the crystal by up to 0.2% and shifts atoms by up to 0.04 Å, which is averaged out in the structure that is given. Before that averaging, half of Pa has 8 S at 2.63 to 2.99 Å and half has 8 S at 2.68 to 2.99 Å.", "It has no gap, as the valence and conduction bands overlap, by at least 0.05 eV. r²SCAN puts the filled 5f levels of protactinium too high and the empty ones too low, which can close a gap, and then makes its magnetic order unreliable.", "With spin–orbit coupling it has no gap, as the valence and conduction bands, of both spins together, touch. Without it there is none, as they overlap by at least 0.05 eV. Spin–orbit coupling's change in the states at the Fermi level is so large that it may come from a sharp peak in the density of states, and is then unreliable.", "Spin–orbit coupling takes its largest spin moment from 0.66 to 0.45 μB."]}, "run_times": {"relaxation_and_ground_state": ["The learned potential PET-MAD, first guess at the structure, which DFT may not use (18 atoms): 22 s on 4 vCPUs (AMD EPYC).", "r²SCAN single point, 2 runs (18 atoms, 24 k-points, spin-polarised): 36 to 44 s each on 4 vCPUs (Intel Xeon).", "r²SCAN single point, 26 runs: from 7 s (18 atoms, 120 k-points, light settings) to 2.2 min (36 atoms, 128 k-points, spin-polarised) on 16 vCPUs, summing to 24 min.", "r²SCAN relaxation, 5 runs (spin-polarised): from 27 s (18 atoms, 48 k-points, 4 steps) to 3.8 min (36 atoms, 54 k-points, 6 steps) on 16 vCPUs, summing to 8.0 min.", "r²SCAN single point (18 atoms, 120 k-points, spin-polarised, light settings): 79 s on 16 vCPUs (AMD EPYC).", "r²SCAN single point with band energies, 5 runs (18 atoms, 240 k-points, spin-polarised): from 57 s (bands at 15 k-points) to 98 s (bands at 304 k-points) on 16 vCPUs, summing to 6.3 min.", "r²SCAN single point with density of states (18 atoms, 60 k-points, 480-point k-mesh for the density of states, spin-polarised): 2.2 min on 16 vCPUs (AMD EPYC).", "r²SCAN+SOC single point with density of states (18 atoms, 60 k-points, 480-point k-mesh for the density of states): 2.2 min on 16 vCPUs (AMD EPYC).", "r²SCAN+SOC single point with band energies (18 atoms, 60 k-points, bands at 20 k-points): 2.4 min on 16 vCPUs (Intel Xeon).", "Together these used 13 vCPU-hours."]}}